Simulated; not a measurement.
{"formula": "FeNiRhCu", "space_group": "F-43m", "property": "band gap", "method": {"name": "HSE06, without phonons or spin–orbit coupling", "program": "dft", "known_error": "In our tests HSE06 closed several narrow gaps, of up to 0.3 eV, and an optical one of 0.75 eV. A zero can also be false where the real crystal has a lower symmetry."}, "notes": ["The remaining notes are on the crystal's structure and ground state.", "r²SCAN puts the magnetic metals Cr, Fe and Co too low in energy beside many of their compounds, so one that has been made can seem unstable, most of all where that element is among its competing phases.", "r²SCAN can give a metal moments that are too large, or that the real one lacks, and can choose the wrong order."], "values": {"band_gap_eV": 0.0}, "structure": {"cell": {"a": 5.791}, "sites": [["Fe", "4a", 0, 0, 0], ["Ni", "4c", 0.25, 0.25, 0.25], ["Rh", "4d", 0.75, 0.75, 0.75], ["Cu", "4b", 0.5, 0.5, 0.5]], "relaxed_in": "r²SCAN", "starting_structure": "a calculated one from the Alexandria database"}, "ground_state": {"method": "r²SCAN", "program": "dft", "energy_above_hull_meV_per_atom": 61, "band_gap_eV": 0.0, "magnetic_order": "ferromagnetic"}, "notes_on_the_results": {"notes": ["Neither spin has a gap at the Fermi level in HSE06."]}, "run_times": {"this_property": ["HSE06 single point with band energies (4 atoms, 7×7×7 k-mesh, bands at 8 k-points, spin-polarised): 31 s on 16 vCPUs (AMD EPYC).", "HSE06 single point (4 atoms, 7×7×7 k-mesh, spin-polarised): 19 s on 16 vCPUs (AMD EPYC).", "Together these used 13 vCPU-minutes."]}}